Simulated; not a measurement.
{"formula": "BaSrPdF6", "space_group": "Aea2", "property": "dielectric response", "method": {"name": "r²SCAN perturbation theory, at 0 K", "program": "dft", "known_error": "In our tests against measurements, in r²SCAN, electronic permittivities under 5, in transition metals' compounds, were typically 10% off (4 crystals), and static ones under 20 were 4% off (85, mostly measured at room temperature)."}, "notes": ["The indices and the reflectance, at normal incidence, hold well below the gap and above the vibrations, and the polarisability is by Clausius and Mossotti's relation. A single permittivity is a mean over directions, and the single index and the reflectance follow from the mean electronic permittivity. The principal indices are listed lowest first, and the birefringence is their spread.", "Tensors have x along a and y in the plane of a and b, and a Born tensor is that of the atom at its site's listed position, with a row for each direction of the field. An element's sites are numbered in the structure's order.", "The listed frequencies are harmonic, at Γ and transverse, with each degenerate set given once. Stability away from Γ wasn't calculated.", "The static permittivity is for a cell that keeps its shape, so it leaves out any part from a piezoelectric strain.", "The remaining notes are on the crystal's structure and ground state.", "In our tests on compounds of Rh, Ir, Pd, Pt or Au with oxygen or a halogen, the gap in r²SCAN was typically 30 to 50% narrower than HSE06's, which may itself be too wide."], "structure": {"cell": {"a": 5.979, "b": 5.985, "c": 16.951}, "sites": [["Ba", "4a", 0, 0, 0], ["Sr", "4a", 0, 0, 0.3238], ["Pd", "4a", 0, 0, 0.6678], ["F", "8b", 0.1621, 0.1617, 0.5837], ["F", "8b", 0.165, 0.1646, 0.751], ["F", "8b", 0.2479, 0.2572, 0.4066]], "relaxed_in": "r²SCAN", "starting_structure": "a calculated one from the Materials Project"}, "values": {"static_permittivity": 6.69, "electronic_permittivity": 2.47, "ionic_permittivity": 4.22, "refractive_index": 1.57, "principal_refractive_indices": [1.559, 1.559, 1.593], "birefringence": 0.034, "reflectance_below_the_gap": 0.049, "electronic_polarisability_Å3_per_formula_unit": 11.9, "static_permittivity_tensor": [[6.66, 0, 0], [0, 6.72, 0], [0, 0, 6.69]], "electronic_permittivity_tensor": [[2.43, 0, 0], [0, 2.43, 0], [0, 0, 2.54]], "born_charges_e": [{"site": "Ba", "mean": 2.71, "tensor": [[2.67, 0.08, 0], [-0.16, 2.66, 0], [0, 0, 2.79]]}, {"site": "Sr", "mean": 2.55, "tensor": [[2.54, 0.13, 0], [-0.16, 2.54, 0], [0, 0, 2.59]]}, {"site": "Pd", "mean": 1.69, "tensor": [[1.43, 0.87, 0], [0.87, 1.43, 0], [0, 0, 2.23]]}, {"site": "F1", "mean": -1.11, "tensor": [[-1.05, -0.12, 0.46], [-0.12, -1.05, 0.46], [0.42, 0.42, -1.23]]}, {"site": "F2", "mean": -1.06, "tensor": [[-1.02, -0.16, -0.4], [-0.16, -1.01, -0.4], [-0.4, -0.39, -1.15]]}, {"site": "F3", "mean": -1.31, "tensor": [[-1.25, 0.07, 0.07], [0.07, -1.25, -0.04], [0.04, -0.02, -1.42]]}], "infrared_active_frequencies_cm-1": [61, 65, 71, 72, 91, 94, 109, 110, 125, 129, 134, 148, 156, 163, 164, 175, 183, 189, 195, 205, 205, 214, 216, 217, 224, 230, 235, 243, 266, 266, 270, 274, 285, 433, 434, 496, 496, 510, 528], "permittivity_that_each_adds": [0.12, 0.15, 0.22, 0.13, 0.0, 0.03, 0.11, 0.08, 0.0, 0.0, 0.7, 0.01, 0.01, 0.02, 0.02, 0.0, 0.59, 0.03, 0.65, 0.02, 0.0, 0.05, 0.0, 0.01, 0.02, 0.01, 0.0, 0.04, 0.23, 0.2, 0.0, 0.0, 0.49, 0.0, 0.0, 0.08, 0.08, 0.0, 0.09], "other_optical_frequencies_cm-1": [81, 105, 111, 204, 214, 227, 236, 258, 305, 323, 494, 506], "highest_polar_longitudinal_frequency_cm-1": 566}, "ground_state": {"method": "r²SCAN", "program": "dft", "energy_above_hull_meV_per_atom": 14, "magnetic_order": "none"}, "notes_on_the_results": {"notes": ["Of the 4.22 that the ions add to the mean permittivity, 0.70 comes from the vibration at 134 cm⁻¹ (kinetic energy 33% Ba, 32% Pd, 24% F and 11% Sr), 0.65 from that at 195 cm⁻¹ (78% F and 13% Sr) and 0.59 from that at 183 cm⁻¹ (83% F). The lowest vibration that adds 0.1 or more is at 61 cm⁻¹ (84% F), and adds 0.12. The polar vibrations' mean frequency, weighted by what each adds and taken over inverse squares, is 130 cm⁻¹.", "The lowest optical vibration's kinetic energy is 84% F, and the highest one's 75% F and 25% Pd."]}, "run_times": {"this_property": ["r²SCAN DFPT Γ-point phonons, permittivity and Born charges with their ground state (18 atoms, 75 k-points, further k-points of its own for the field's response): 89 s on 16 vCPUs (Intel Xeon)."]}}